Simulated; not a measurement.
{"formula": "Nb2Ru5GaB2", "space_group": "P4/mbm", "property": "optical response and colour of a metal", "method": {"name": "r²SCAN", "program": "dft", "known_error": "In our tests on 21 metals, its reflectance near 633 nm missed the measured one by 4 percentage points in the median, but by 19 to 28 in copper, TiN and AuAl₂, and in an earlier test by 38 in VN."}, "notes": ["The spectrum is that of independent particles, without local fields or spin–orbit coupling. The free electrons' damping isn't calculated, but taken as 0.1 eV. The transitions between bands are smeared by 0.1 eV, and their lifetimes, which would smooth peaks and dips, are left out.", "A reflectance is a flat surface's at normal incidence, and the colour is that of its mirror reflection in daylight. They and ε are means over polarisations. The film is free-standing and has that mean ε, and the sunlight is AM1.5G. The sphere is far smaller than the wavelength, and a value for a range is a mean over photon energy.", "The lowest plasmon is taken as the first energy at which ε₁ rises through zero with an ε₂ under 2, or under 5 if that zero is sharp. The strongest peak of energy loss can lie far higher. Over 8 eV ε₁ often grazes zero, so the plasmon can be many eV wide, and another zero could have counted. Its energy hasn't been tested against measurement."], "values": {"unscreened_plasma_energy_of_free_electrons_eV": 3.6, "least_unscreened_plasma_energy_over_polarisations_eV": 1.97, "polarisation_of_plasmon_and_onset": "along c", "lowest_plasmon_eV": 14.72, "interband_onset_eV": null, "reflectance_percent": {"450 nm": 52, "550 nm": 55, "633 nm": 55, "650 nm": 55}, "permittivity_at_633_nm": {"ε1": 17, "ε2": 29}, "interband_ε2": {"0.5 eV": 37, "0.75 eV": 16, "1 eV": 15, "1.25 eV": 21, "1.5 eV": 23, "2 eV": 30, "3 eV": 25, "5 eV": 14}, "colour_CIELAB": {"L*": 79, "a*": 0, "b*": 2, "C*": 2}, "sunlight_absorbed_by_an_opaque_piece_percent": 46, "daylight_through_a_10_nm_film_percent": 15, "width_of_hyperbolic_range_eV": 0.05, "absorption_of_a_small_sphere_in_water_um2_per_um3": {"400 to 700 nm": 7.9, "700 to 1350 nm": 3.4}, "mean_interband_ε2_from_800_to_2500_nm": 21}, "structure": {"cell": {"a": 9.249, "c": 2.984}, "sites": [["Nb", "4g", 0.1762, 0.6762, 0], ["Ru", "2c", 0, 0.5, 0.5], ["Ru", "8j", 0.0695, 0.2153, 0.5], ["Ga", "2a", 0, 0, 0], ["B", "4g", 0.375, 0.875, 0]], "relaxed_in": "r²SCAN", "starting_structure": "a calculated one from the Alexandria database"}, "ground_state": {"method": "r²SCAN", "program": "dft", "energy_above_hull_meV_per_atom": 0, "magnetic_order": "none"}, "notes_on_the_results": {"notes": ["The free electrons' plasma energy is 3.60 eV (2.0 across c and 5.6 along c). The plasmon is given for light polarised along c, where the crystal conducts best. That polarisation's ε₁ first rises through zero at 1.00 eV, but with an ε₂ of 9.4 that is too damped to count as a plasmon. The lowest zero that is sharp, or has little loss, is the plasmon at 14.72 eV.", "Up to 8 eV, the mean ε₂ of the transitions between bands has a local peak of 30 at 2.0 eV. For light polarised along c, the ε₂ of the transitions between bands is already over 1 at 0.3 eV, the lowest energy that is looked at, so no onset is given. A clear window, in which it stays under 1 just above the plasmon, is looked for only where the plasmon lies under 5 eV.", "At 633 nm, depending on the polarisation, it reflects 56% across c and 54% along c, a contrast of 3 points by the unrounded values.", "Between 0.5 and 5 eV, a small sphere of it in water absorbs with its most prominent peak at 0.96 eV, where its cross-section for each volume is 4.8 μm² per μm³ and ε is −3.7 + 9.3i for the polarisation that absorbs most. By 5 eV that cross-section has risen further, to 37. The sphere's plasmon needs ε₁ near −3.5 and a small ε₂.", "From 0.85 eV to 0.90 eV the crystal is hyperbolic: ε₁ is negative for one polarisation and positive for another, and in both larger in size than ε₂. The loss matters least at 0.88 eV, where ε is 21 + 18i across c and −12 + 9.7i along c. Its lower end is set by the positive ε₁, and just beyond it ε is 18 + 18i across c. Its upper end is set by the negative ε₁, and just beyond it ε is −8.8 + 9.5i along c."]}, "run_times": {"this_property": ["r²SCAN single point with independent-particle optics (20 atoms, 256 k-points, 280 bands, k·p interpolation between the k-points): 6.2 min on 4 vCPUs (Intel Xeon)."]}}